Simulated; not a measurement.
{"formula": "CsAsOF4", "space_group": "P2_1/c", "property": "dielectric response", "method": {"name": "r²SCAN perturbation theory, at 0 K", "program": "dft", "known_error": "In our tests against measurements, in r²SCAN, electronic permittivities of main-group and closed-shell compounds were typically 4% too high (65 crystals), and static ones under 20 were 4% off (85, mostly measured at room temperature)."}, "notes": ["The indices and the reflectance, at normal incidence, hold well below the gap and above the vibrations, and the polarisability is by Clausius and Mossotti's relation. A single permittivity is a mean over directions, and the single index and the reflectance follow from the mean electronic permittivity. The principal indices are listed lowest first, and the birefringence is their spread.", "Tensors have x along a and y in the plane of a and b, and a Born tensor is that of the atom at its site's listed position, with a row for each direction of the field. An element's sites are numbered in the structure's order.", "The listed frequencies are harmonic, at Γ and transverse, with each degenerate set given once. Stability away from Γ wasn't calculated.", "The remaining notes are on the crystal's structure and ground state.", "The gap of a halide in r²SCAN is typically 25 to 35% too narrow, by our tests."], "structure": {"cell": {"a": 5.179, "b": 6.489, "c": 14.145, "beta": 96.16}, "sites": [["Cs", "4e", 0.0984, 0.1216, 0.1558], ["As", "4e", 0.4662, 0.609, 0.0779], ["O", "4e", 0.2968, 0.0869, 0.5053], ["F", "4e", 0.2238, 0.6168, 0.1563], ["F", "4e", 0.3009, 0.685, 0.5159], ["F", "4e", 0.3543, 0.2022, 0.854], ["F", "4e", 0.376, 0.5764, 0.8426]], "relaxed_in": "r²SCAN", "starting_structure": "a calculated one from the Materials Project"}, "values": {"static_permittivity": 5.18, "electronic_permittivity": 2.18, "ionic_permittivity": 2.99, "refractive_index": 1.48, "principal_refractive_indices": [1.459, 1.477, 1.496], "birefringence": 0.037, "reflectance_below_the_gap": 0.037, "electronic_polarisability_Å3_per_formula_unit": 7.98, "static_permittivity_tensor": [[5.27, 0, -0.1], [0, 5.13, 0], [-0.1, 0, 5.12]], "electronic_permittivity_tensor": [[2.14, 0, -0.03], [0, 2.18, 0], [-0.03, 0, 2.23]], "born_charges_e": [{"site": "Cs", "mean": 1.37, "tensor": [[1.32, 0.01, 0], [-0.02, 1.39, -0.09], [0.05, -0.06, 1.4]]}, {"site": "As", "mean": 3.8, "tensor": [[3.5, -0.32, -0.01], [-0.23, 3.81, 0.19], [-0.13, 0.28, 4.1]]}, {"site": "O", "mean": -1.29, "tensor": [[-1.23, 0.12, 0.23], [0.13, -1.19, 0.24], [0.27, 0.26, -1.45]]}, {"site": "F1", "mean": -0.96, "tensor": [[-1.08, 0.05, 0.42], [0.03, -0.78, -0.06], [0.41, -0.07, -1.02]]}, {"site": "F2", "mean": -0.97, "tensor": [[-0.85, -0.41, -0.18], [-0.39, -1.23, -0.23], [-0.1, -0.09, -0.84]]}, {"site": "F3", "mean": -0.97, "tensor": [[-0.84, -0.23, -0.23], [-0.24, -1.05, -0.31], [-0.22, -0.34, -1.0]]}, {"site": "F4", "mean": -0.99, "tensor": [[-0.82, 0.18, -0.22], [0.17, -0.95, 0.24], [-0.27, 0.34, -1.2]]}], "infrared_active_frequencies_cm-1": [23, 31, 59, 63, 67, 70, 75, 81, 83, 124, 124, 132, 132, 169, 170, 256, 256, 311, 311, 341, 341, 355, 373, 383, 384, 459, 463, 502, 506, 570, 575, 611, 612, 618, 648, 672, 673, 696, 724], "permittivity_that_each_adds": [0.0, 0.0, 0.0, 0.01, 0.78, 0.22, 0.19, 0.5, 0.51, 0.0, 0.0, 0.0, 0.01, 0.01, 0.0, 0.0, 0.01, 0.01, 0.05, 0.0, 0.0, 0.14, 0.08, 0.02, 0.0, 0.02, 0.02, 0.0, 0.0, 0.01, 0.02, 0.1, 0.1, 0.06, 0.0, 0.03, 0.06, 0.04, 0.0], "other_optical_frequencies_cm-1": [38, 40, 47, 50, 55, 56, 61, 72, 73, 76, 83, 86, 186, 187, 235, 236, 243, 244, 273, 274, 290, 291, 297, 298, 383, 386, 388, 390, 437, 438, 522, 530, 546, 551, 606, 611, 639, 640, 665, 667, 759, 760], "highest_polar_longitudinal_frequency_cm-1": 733}, "ground_state": {"method": "r²SCAN", "program": "dft", "energy_above_hull_meV_per_atom": 0, "magnetic_order": "none"}, "notes_on_the_results": {"notes": ["Of the 2.99 that the ions add to the mean permittivity, 0.78 comes from the vibration at 67 cm⁻¹ (kinetic energy 56% Cs, 22% F and 18% As), 0.51 from that at 83 cm⁻¹ (58% Cs, 22% F and 17% As) and 0.50 from that at 81 cm⁻¹ (55% Cs, 22% F and 19% As). The polar vibrations' mean frequency, weighted by what each adds and taken over inverse squares, is 85 cm⁻¹.", "The lowest optical vibration's kinetic energy is 44% Cs, 26% F and 25% As, and the highest one's 90% O.", "The structure's symmetry forbids piezoelectricity."]}, "run_times": {"this_property": ["r²SCAN DFPT Γ-point phonons, permittivity and Born charges with their ground state (28 atoms, 24 k-points, further k-points of its own for the field's response): 40 s on 16 vCPUs (AMD EPYC)."]}}